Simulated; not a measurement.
{"formula": "PaCl5", "space_group": "C2/c", "property": "lattice thermal conductivity", "of": {"temperature_K": 300}, "method": {"name": "the phonons' Boltzmann equation with three-phonon, four-phonon and isotope scattering, and wave-like tunnelling between branches, on forces from r²SCAN+rVV10", "program": "The DFT code, phono3py 4.13 and FourPhonon 1.3, with our own scripts for the force constants", "known_error": "In our tests near 300 K, some in PBEsol, crystals that were too anharmonic for this method or had imaginary modes came out at 0.3 to 4 times the measured value."}, "notes": ["An element's sites are numbered in the order in which the structure lists them.", "Pa is taken as one isotope, and the defects that radioactive decay leaves in a real crystal, which lower its conductivity, are left out.", "Wavevectors q are in the reciprocal axes of the conventional cell. After ≡ comes the shortest equivalent one.", "The vibrations are calculated without spin–orbit coupling, which can shift them with such heavy atoms.", "The remaining notes are on the crystal's structure and ground state.", "Few compounds of Pa have been made, so a missing competing phase is likelier than usual.", "Where empty 5f levels set the gap, that in r²SCAN+rVV10 can be far narrower than a hybrid functional's, and we haven't tested it against measurement.", "With spin–orbit coupling a gap in r²SCAN+rVV10 is usually too narrow, so it needn't be nearer the real one than the gap without."], "caution": "Some of these results are doubtful; see the notes after them.", "values": {"conductivity_W_per_m_K": null}, "structure": {"cell": {"a": 7.883, "b": 11.307, "c": 8.41, "beta": 106.9}, "sites": [["Pa", "4e", 0, 0.0727, 0.25], ["Cl", "4e", 0, 0.2939, 0.25], ["Cl", "8f", 0.0097, 0.131, 0.9374], ["Cl", "8f", 0.1717, 0.4326, 0.6573]], "relaxed_in": "r²SCAN+rVV10", "starting_structure": "a measured one from the Crystallography Open Database"}, "ground_state": {"method": "r²SCAN+rVV10", "program": "dft", "energy_above_hull_meV_per_atom": 0, "magnetic_order": "none"}, "notes_on_the_results": {"notes": ["The conductivity isn't settled, since at 300 K the calculated widths of its phonons are on average 22.8% of their frequencies, counting none as over 100%, and we trust this perturbation theory only up to 8%. Without four-phonon scattering, whose calculated rates are unsure once they are so high, the mean width would be 10.2%. The fitted force constants give no imaginary phonon.", "Much of the heat would pass by tunnelling between modes, which this method overestimates in a crystal of weakly bound layers, chains or molecules. The solution itself came to 0.29 W/(m K), as a mean over directions. That and the figures below may be far off, and count as no values. In our tests, crystals that were too anharmonic mostly came out at 0.4 to 0.9 times their measured conductivities, but CuI at 4 times. The force constants were fitted to the forces in 118 randomly displaced supercells, with Born charges found by perturbation theory with r²SCAN.", "By direction, the solution came to 0.29 W/(m K) along a, 0.19 along b and 0.39 along c, and its principal values are 0.19, 0.28 and 0.39. The lowest lies along b. The lowest isn't settled, since much of it is tunnelling between modes, which this method overestimates across weakly bound layers or chains. The middle principal value, 0.28, may be too high, since 66% of it is tunnelling between modes, which this method overestimates across weakly bound chains or molecules.", "The heat capacity is 1.30 MJ/(m³ K). In displacements as large as classical thermal motion's, the cubic forces are 19% of the harmonic ones. The strongest bonds set that figure, which says little of a loosely held atom. Over all the modes, most of which carry little heat, the phonons' widths are on average 22.8% of their frequencies, and would be 10.2% without four-phonon scattering. Four-phonon collisions make 48% of the scattering of those that carry the heat.", "Half of the heat is carried by phonons below 46 cm⁻¹, and nine tenths below 331, in a spectrum that reaches 383 and whose widest gap runs from 129 to 183. Half is carried by free paths of over 0.81 nm, in modes that hold 3.8% of the heat capacity. Half is carried by phonons that are faster than 1.3 km/s, and half by those that live longer than 0.63 ps. These medians follow whichever modes still carry the heat, so more scattering can raise them.", "By frequency, in steps of 50 cm⁻¹ from zero, the shares of the heat are 51, 10, 6, 5, 9, 5, 5 and 9%. By branch, counted from the lowest at each wavevector, the first 6 carry 8, 16, 10, 12, 3 and 2%, and the other 30 together 49%.", "These are the 8 modes with the largest shares of the heat on this mesh of 630 wavevectors, each with its number of equivalent wavevectors, its frequency, speed and lifetime, and their joint share: branch 3 at q = (0, 1/5, 0), ×2, 14 cm⁻¹, 2.2 km/s, 6.3 ps, 2.0%; branch 2 at q = (1/9, 0, 0), ×2, 7 cm⁻¹, 1.4 km/s, 19 ps, 1.9%; branch 4 at q = (2/9, 1/5, −1/7), ×4, 27 cm⁻¹, 3.3 km/s, 1.9 ps, 1.7%; branch 2 at q = (0, 0, 1/7), ×2, 9 cm⁻¹, 1.5 km/s, 11 ps, 1.5%; branch 4 at q = (1/9, 0, 1/7), ×2, 28 cm⁻¹, 3.7 km/s, 1.9 ps, 1.2%; branch 2 at q = (1/9, 1/5, 0), ×4, 10 cm⁻¹, 1.3 km/s, 7.0 ps, 1.1%; branch 2 at q = (0, 1/5, 0), ×2, 8 cm⁻¹, 1.3 km/s, 10 ps, 1.1%; branch 1 at q = (1/9, 1/5, 0), ×4, 9 cm⁻¹, 1.3 km/s, 6.1 ps, 1.1%. The modes nearest Γ also stand for the longer waves that the mesh misses, so their shares, and those of the lowest frequencies, depend on the mesh. The four-phonon rates are sampled at random, so the lifetime and share of a mode that is scattered mostly that way can be far off.", "It would be 55% higher without four-phonon scattering, 1% higher with one isotope of each element, and the same by relaxation times, which treat every collision as resisting the flow. Tunnelling between modes gives 60% of it, or 0.17 W/(m K), which is left out of the shares of the heat above. Our own correction for the longest sound waves, which phono3py's mesh samples poorly, gives 3% of the conductivity. In grains of 100 nm, whose walls scatter every phonon, it is 0.29 W/(m K), or 100% as much. That includes 0.17 W/(m K) of tunnelling, which was calculated again with the walls' scattering added to the modes' widths. Of the heat in those grains, tunnelling aside, half is carried below 54 cm⁻¹ and nine tenths below 332, and the lowest three branches carry 33%. Tunnelling isn't calculated again for the mean values without four-phonon scattering and with one isotope of each element, but is held at 0.17 W/(m K).", "By the fitted force constants, the lowest optical mode at Γ is 28 cm⁻¹, with 83% of its kinetic energy on Cl (45% on Cl1 and 34% on Cl3) and 17% on Pa; and the lowest mode of the waves that double the cell, at the zone-boundary point q = (1, 0, 0) ≡ (0, 1, 0), is 15 cm⁻¹, with 59% of its kinetic energy on Pa and 41% on Cl (21% on Cl2 and 17% on Cl3). Under 40 cm⁻¹ the fit can be off by tens of cm⁻¹, and can hide a weak instability. A mode can be low because its atoms are heavy, so these shares needn't show which atom is held most loosely.", "At 300 K its phonons are strongly damped. Heat then also shifts their frequencies, which is left out, and can change the value by a third or more.", "A separate calculation of its harmonic spectrum, by frozen waves, found no imaginary mode at its own wavevectors."]}, "run_times": {"this_property": ["Drawing of randomly displaced supercells: 1 s on 4 vCPUs (AMD EPYC).", "r²SCAN+rVV10 single point, 84 runs: from 8 s (60 atoms, 2 k-points) to 15 s (60 atoms, 4 k-points) on 16 vCPUs (AMD EPYC), summing to 15 min.", "r²SCAN+rVV10 single point, 38 runs: from 14 s (48 atoms, 2 k-points) to 23 s (36 atoms, 4 k-points) on 4 vCPUs (AMD EPYC), summing to 12 min.", "r²SCAN DFPT permittivity and Born charges with their ground state (12 atoms, 45 k-points, 96-point k-mesh for the field's response in a reduced basis, 192-point k-mesh for the sum of the electric susceptibility): 2.8 min on 16 vCPUs (AMD EPYC).", "phono3py and FourPhonon, phonon Boltzmann transport with three-phonon scattering and randomly sampled four-phonon processes, after a fit of force constants to given forces (12 atoms, 630 three-phonon q-points): 5.5 min on 16 vCPUs (AMD EPYC).", "Together these used 7.0 vCPU-hours."]}}